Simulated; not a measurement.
{"formula": "ZrC", "space_group": "Fm-3m", "property": "relaxed structure and ground state", "method": {"name": "vdW-DF-cx", "program": "VASP 6.6.1", "in_general": "The crystal is relaxed with density functional theory in VASP, a plane-wave PAW code, using vdW-DF-cx, a nonlocal van der Waals functional, with spin. DFT starts from a learned potential's guess (PET-MAD or PET-OMat) where that lies near the starting structure, and from the starting structure too where the guess goes far. A few collinear magnetic orders are tried wherever a moment survives, and the relaxation keeps the starting symmetry unless such an order lowers it. All this is at 0 K, for perfectly ordered crystals, without zero-point energy, spin–orbit coupling or a Hubbard U. VASP gives the energies, forces and stresses, and our own optimiser moves the atoms and the cell, with the stress corrected for the finite cutoff."}, "values": {"volume_Å3_per_atom": 12.83, "density_g_per_cm3": 6.68, "formation_energy_eV_per_atom": -0.991, "band_gap_eV": 0.0, "magnetic_order": "none"}, "structure": {"cell": {"a": 4.682}, "sites": [["Zr", "4a", 0, 0, 0], ["C", "4b", 0.5, 0.5, 0.5]], "relaxed_in": "vdW-DF-cx", "starting_structure": "a measured one from the Crystallography Open Database", "before_relaxation": {"space_group": "Fm-3m", "cell": {"a": 4.7}, "sites": [["Zr", "4a", 0, 0, 0], ["C", "4b", 0.5, 0.5, 0.5]]}}, "measured": ["Measured at 298 K: a = 4.700 Å (Journal of Solid State Chemistry, 2012; COD 1562921). The relaxed volume is 1.1% smaller."], "notes_on_the_results": {"notes": ["Relaxed ZrC: space group Fm-3m, 2 atoms in the primitive cell, 12.83 Å³ per atom, 6.68 g/cm³", "Neighbours: Zr has 6 C at 2.34 Å and 12 Zr at 3.31 Å [ZrC₆ octahedron]. C has 6 Zr at 2.34 Å.", "Formation energy: −0.991 eV per atom, from hcp Zr (space group P6_3/mmc) and graphite (space group P6_3/mmc).", "Magnetism: no moments. No lower state came from starting with parallel spins.", "Band gap (vdW-DF-cx): none, so it is a metal. Its electrons could fill whole bands, but these overlap the next by at least 1.32 eV. The density of states at the Fermi level, averaged over about 0.1 eV, is 0.15 per eV per atom."]}, "run_times": {"this_calculation": ["VASP, vdW-DF-cx single point, 3 runs (2 atoms, light settings): from 12 s (6×6×6 k-mesh, spin-polarised) to 19 s (12×12×12 k-mesh, spin-polarised) on 16 vCPUs (AMD EPYC), summing to 43 s.", "The learned potential PET-OMat, finite-difference Hessian to precondition DFT's relaxation, 2 runs (2 atoms): 6 s each on 4 vCPUs (Intel Xeon).", "VASP, vdW-DF-cx relaxation, 2 runs (2 atoms, 3 steps): 41 s (16×16×16 k-mesh) and 47 s (12×12×12 k-mesh) on 16 vCPUs.", "VASP, vdW-DF-cx single point with band energies (2 atoms, 12×12×12 k-mesh, bands at 145 k-points): 62 s on 16 vCPUs (AMD EPYC).", "Together these used 52 vCPU-minutes."]}}